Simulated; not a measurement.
{"property": "core-level binding energies and their shifts (XPS)", "surface": "TiN(111), with a full layer of O in the places of the next N, and H on one O in three", "species": "HBr (hydrogen bromide), after a reaction on the surface. It is split into Br (with no bond to the surface) and H (bonded to the surface's O). Within the adsorbate 1 Br–H bond opened.", "structure_from": "r²SCAN+rVV10 in our DFT code relaxed it, after a search with a learned potential. That search was for the whole adsorbate and met this product on the way, so other products may lie lower, and the barrier to it wasn't calculated. In that functional it lies at -0.73 eV from the clean slab and the free adsorbate.", "series": ["Core levels of the products of the adsorption of the hydrides of Ge, As, Se and Br on TiN(111), with a full layer of O in the places of the next N, and H on one O in three, changing the element", "Core levels of the products of the adsorption of the hydrogen halides on TiN(111), with a full layer of O in the places of the next N, and H on one O in three, changing the halogen", "Core levels of the products of the adsorption of HBr on the metals, nitrides and oxides that meet in selective deposition, changing the surface", "Core levels of the products of the adsorption of HBr on TiN(111), changing how the surface is ended"], "slab": "The slab was cut from the bulk crystal, with 7 atomic layers, of which 4 are Ti. The lowest 3 are held at the bulk's places. A held layer of O covers its back. Here its cell has 48 Ti, 36 N, 24 O, 5 H and Br in all, on 0.93 nm², which makes 1.08 of the added species per nm². The full, ordered layer is an idealised ending.", "definition": "A binding energy is the energy that takes one electron out of that atom's core shell, with the other electrons relaxed and the nuclei held, as in the main line of an X-ray photoelectron spectrum (XPS). It counts from the Fermi level. For a shift from a gas, the clean face's work function is added. A shift is this line less the other, so that a positive one is a higher binding energy. Its initial-state part is the change in the depth of the shell's Kohn–Sham level without a hole, and its final-state part is the rest, which is negative where the hole is better screened. Satellites, multiplets and vibrations are left out.", "method": "Plane-wave PAW DFT in VASP 6.6.1, in r²SCAN, RPBE and PBEsol, all on that one structure, with a cutoff of 450 eV, real-space projectors, Gaussian smearing of 0.15 eV, a shifted 3×3 mesh, and the Coulomb kernel cut off across the vacuum. The PAW files are Ti_sv, N_GW, O, H and Br_GW. Each energy is the difference of two self-consistent total energies, with and without the hole (ΔSCF). The hole is spherical and has no spin, and the rest of the core is frozen. The runs have no spin. The electron goes to the Fermi level. Our own classical correction, for a charge and its mirror image with the calculated dipole, takes out the repulsion of the hole's periodic images. Charges are Bader's, from critic2, and count the hole's own. They're only a rough guide to a shift, since a hole makes its atom's basin swell, and the border between two atoms of one element moves easily. So a species' gain of Bader electrons overstates what the hole draws from the slab, most of all where its atom is bonded to the surface. A bond here is a distance within about 0.4 Å of the sum of two covalent radii.", "scale": "The calculation gives only differences, so each functional is made to match one measured line of each element, which no shift depends on: Br 3d5/2 at 77.36 eV in HBr gas (as given by Beach, 1985); O 1s at 539.9 eV in H2O gas (as given by Ozaki et al., 2016); N 1s at 405.52 eV in NH3 gas (as given by Jana and Herbert, 2023); Ti 2p3/2 at 453.8 eV from the Fermi level in titanium (as given by the X-Ray Data Booklet).", "known_errors": "Our lab check was on faces of metals, clean and with atoms or small molecules. r²SCAN missed 19 measured shifts of the substrate's own top atoms by 0.07 eV on average, or 20% of their mean size (RPBE by 0.06 eV and PBEsol by 0.06 eV), and by 0.1 at most, and had the right sign in 15 of the 15 of 0.2 eV or more. It missed 34 binding energies by 0.20 eV on average, or 0.05% (RPBE by 0.26 eV and PBEsol by 0.27 eV), and by 0.7 at most. In a change of those from one species or surface to another it missed by 0.29 eV, or 23% of the changes' mean size. That met our own marks. It had no case like this one, with such a species on this sort of substrate, so these values' errors may be larger. The scale of Ti is set in a metallic crystal, and carries over to other materials less well. On such scales r²SCAN's binding energies of gases were off from measurements by -0.1 to +0.1 eV for Sn, -1.2 to -0.3 eV for Ti, -1.1 to -0.3 eV for Cr, +0.3 to +0.4 eV for Fe and +0.2 to +0.9 eV for Co (at most 0.3%), and no other element was tested. A distance between such a line and another element's has that error too, and shifts between like compounds should be surer. On the molecules by which we chose the PAW files, r²SCAN's shifts differed on average from those of all-electron PySCF, whose whole core relaxes, by 0.08 eV for Br (3%; 4 molecules; 0.01 eV in the final-state part alone), 0.03 eV for O (2%; 8 molecules; 0.05 eV in the final-state part alone), 0.04 eV for N (1%; 8 molecules; 0.02 eV in the final-state part alone) and 0.09 eV for Ti (3%; 3 molecules; 0.10 eV in the final-state part alone). In tests on Al, Cu or Ru, a line moved by 0.02 eV on average and 0.07 at most with the holes twice as far apart, at the same coverage (6 holes, in PBEsol); by 0.01 eV on average and 0.02 at most with a finer k-mesh (6 holes, in PBEsol); by 0.04 eV on average and 0.14 at most with a cutoff of 600 eV and exact projectors (6 holes, in r²SCAN). At the top of a tall species the holes' distance moved one by 0.11 eV. No thicker slab of a metal was tested. No shift of a surface species from a free molecule was checked against measurements, and such a one also has the error of the face's vacuum level. The lines are for this coverage, and include the field of the species in the other cells. In three PBEsol tests outside metals, a quarter of the coverage moved a line by 0.14 to 0.37 eV, or 14 to 27% of the species' change to the vacuum level. A line also depends on its structure: bonds 0.02 Å shorter moved one molecule's Hf 4f by 0.22 eV.", "substrate": {"about": "Its own lines are of a hole in a supercell of 128 atoms of the bulk crystal, at the slab's calculated lattice. The scales' crystals have lattices of their own, so even a pure metal's line can differ a little from the one that sets its scale.", "binding_energy_eV": {"Ti 2p3/2": {"r²SCAN": 454.73, "RPBE": 454.75, "PBEsol": 454.76}, "N 1s": {"r²SCAN": 397.22, "RPBE": 397.22, "PBEsol": 397.43}}, "clean_face's_work_function_eV": {"r²SCAN": 3.48, "RPBE": 3.35, "PBEsol": 3.56}, "work_function_with_the_species_in_r²SCAN_eV": 5.2}, "lines": [{"line": "Br 3d5/2", "atom": "Br1", "which_is": "Br (which has no bond to the surface)", "atoms_like_it_with_itself": 1, "hydrogen_bonds": ["accepted from O, 2.09 Å from the H", "accepted from O, 1.89 Å from the H"], "height_over_the_clean_face's_outermost_heavy_atom_ang": 2.6, "binding_energy_eV": {"r²SCAN": 67.96, "RPBE": 68.02, "PBEsol": 68.01}, "shifts": [{"from": "free HBr's Br bonded to H", "eV": {"r²SCAN": -5.92, "RPBE": -5.99, "PBEsol": -5.79}, "initial-state_part_in_r²SCAN_eV": -3.22, "final-state_part_in_r²SCAN_eV": -2.7}], "in_r²SCAN": {"bader_charge_without_and_with_the_hole_e": [-0.64, 0.07], "species'_gain_of_bader_electrons_with_the_hole": 0.29, "correction_for_the_hole's_images_already_included_eV": -0.3}}, {"line": "O 1s", "atom": "O2", "which_is": "surface O bonded to H and 3 Ti", "atoms_like_it_with_itself": 1, "bond_lengths_ang": {"H": [1.06], "Ti": [2.06, 2.06, 2.08]}, "hydrogen_bonds": ["donated to Br, 1.89 Å from the H"], "height_over_the_clean_face's_outermost_heavy_atom_ang": 0.0, "binding_energy_eV": {"r²SCAN": 531.48, "RPBE": 531.32, "PBEsol": 531.49}, "in_r²SCAN": {"bader_charge_without_and_with_the_hole_e": [-1.33, -0.85], "correction_for_the_hole's_images_already_included_eV": -0.02}}], "agreement_of_the_functionals": {"shifts_whose_sign_they_agree_on": 1, "shifts_whose_sign_they_disagree_on": 0, "their_mean_span": "0.19 eV, or 3% of the shifts' mean size"}, "clean_face's_top_atoms'_binding_energies_in_r²SCAN_eV": ["O bonded to H and 3 Ti, 0.0 Å deep: 532.67", "O bonded to 3 Ti, 0.1 Å deep: 530.14"], "structure": {"about": "In Å, with z along the outward normal. The atoms with lines are numbered, and the rest of the species and the slab's nearest atoms follow.", "cell_ang": [[10.347, 0.0, 0.0], [-5.174, 8.961, 0.0], [0.0, 0.0, 22.0]], "atoms": ["Br1 0.00 0.00 0.00", "O2 -1.16 -0.66 -2.61", "H -0.89 -0.51 -1.59", "Ti -2.90 -0.71 -3.72", "Ti -0.25 -2.12 -3.73", "Ti -0.35 0.89 -3.75", "H 1.15 0.68 -1.60", "N -2.03 -2.16 -4.88", "N -2.05 0.84 -4.88", "N 0.56 -0.65 -4.89", "O 1.40 0.83 -2.58", "O -1.17 -3.64 -2.56", "O 1.41 -2.15 -2.69", "O -3.76 0.84 -2.56", "O -1.18 2.33 -2.70", "O -3.76 -2.15 -2.68", "H -1.14 -3.61 -1.60", "H -3.74 0.83 -1.59", "Ti -1.18 -0.66 -6.12"]}, "run_times": ["the ground state of a slab in VASP, in PBEsol and then RPBE and then r²SCAN (114 atoms): 2,981 s on 16 vCPUs (AMD EPYC).", "a core hole of a slab in VASP, in PBEsol and then RPBE and then r²SCAN, 2 runs (114 atoms): 1,792 to 1,836 s each on 16 vCPUs (AMD EPYC, Intel Xeon)."]}